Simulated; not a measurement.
{"formula": "Ca3(BO3)2", "space_group": "R-3c", "property": "point defect", "of": {"defect": "Li on Ca's site"}, "method": {"name": "DD-RSH-CAM supercell at one k-point, with the atoms held where r²SCAN left them after a search in PBEsol, and corrected for its size", "program": "VASP 6.6.1, with our DFT code for the band gap and the permittivities, and pydefect 0.10.1 for the correction", "known_error": "Four deep acceptors' levels were 0.4 to 1.2 eV deeper than measured."}, "notes": ["Charges from +1 to −1 were calculated, in a supercell of 88 atoms whose images lie 10.7 Å apart. There, at one mean-value k-point, away from Γ, VASP relaxed eight defect structures with PBEsol, and then, with r²SCAN, the best at each charge that the defect held. A relaxation stops, often at its first step in the second functional, once it is predicted to gain under 4 meV more in the first or 8 meV in the second, and that gain is counted. One that runs out of steps may have up to 50 meV left. The size correction (after Kumagai and Oba) uses a static permittivity of 9.1 to 12.4 by axis.", "Only the nearest neighbours are listed, so longer bonds may be left out.", "In our tests on nine oxides of Zn, Cd or main-group metals, DD-RSH-CAM's gap was always wider than the measured one, by 0.7 eV on average. So this gap may be too wide, and levels may lie nearer one edge or both than is given.", "The remaining notes are on the crystal's structure and ground state.", "The gap in r²SCAN is typically 20 to 30% too narrow, by our tests."], "caution": "Some of these results are doubtful; see the notes after them.", "structure": {"cell": {"a": 8.624, "c": 11.773}, "sites": [["Ca", "18e", 0.3586, 0, 0.25], ["B", "12c", 0, 0, 0.1174], ["O", "36f", 0.0129, 0.1663, 0.385]], "relaxed_in": "r²SCAN", "starting_structure": "a measured one from the Crystallography Open Database"}, "values": {"host_band_gap_eV": 8.79, "stable_charges": [0, -1], "further_charges_may_be_stable": true, "transition_levels": [{"charges": "0/-1", "above_valence_band_eV": 2.25, "below_conduction_band_eV": 6.54}]}, "ground_state": {"method": "r²SCAN", "program": "our DFT code", "energy_above_hull_meV_per_atom": 0, "magnetic_order": "none"}, "notes_on_the_results": {"notes": ["VASP then ran DD-RSH-CAM on three of the defect's structures and on the perfect cell, with the atoms held. Those are the states that were stable in r²SCAN or might become so, and the hybrid hasn't tested any other charge. The valence-band top is the perfect cell's highest level, moved by r²SCAN's step from its k-point to the true top, and the gap of 8.8 eV is DD-RSH-CAM's by our DFT code. DD-RSH-CAM's share of exact exchange falls from 100% at short range to 33% at long range, which is the inverse of the crystal's electronic permittivity, and is half way between at 0.3 Å.", "As the Fermi level rises through the gap, the defect's charge goes from 0 to −1. (0/−1) lies 2.25 eV above the valence-band top and 6.54 eV below the conduction-band bottom. No positive state was found to be stable in the gap (but no starting structure put a second hole into the first one's distortion).", "Counting from the valence-band top, the study from r²SCAN's energies, in HSE06's gap of 6.8 eV, has (0/−1) at 1.56 eV. That puts (0/−1) 5.19 eV below HSE06's conduction-band bottom. That study's energy at a charge of 0 isn't plain r²SCAN's, whose self-interaction tends to spread a carrier. The trapped hole's energy is taken from its orbital, as calculated in the same structure without that carrier.", "At a charge of −1, it has 4 O at 1.98 to 2.39 Å and 1 B at 2.96 Å, where Ca had 8 O at 2.34 to 2.72 Å and 2 B at 2.80 Å (of which 1 B is now 3.00 Å away and 4 O are now 2.86 to 3.14 Å away), and lies 0.5 Å off the site. At a charge of 0, with one unpaired electron and 69% of the atoms' spin on one O, it has 4 O at 1.94 to 2.50 Å and 1 B at 2.80 Å, where Ca had 8 O at 2.34 to 2.72 Å and 2 B at 2.80 Å (of which 1 B is now 3.09 Å away and 4 O are now 2.80 to 3.21 Å away), and lies 0.6 Å off the site.", "At a charge of 0, DD-RSH-CAM leaves a force of 1.5 eV/Å, net of any in the perfect cell, on an atom, so that state might gain up to some tenths of an eV by relaxing. With self-interaction taken out, the study in r²SCAN traps a hole 1.56 eV from the valence-band top, at a charge of 0. Methods can differ by half an eV or more on such a carrier, even on one structure.", "The remaining notes are on the crystal's structure and ground state.", "Learned potentials relaxed some other structures of this formula and put them higher, and DFT didn't calculate them, so one may still be lower."]}, "run_times": {"this_property": ["Our DFT code, r²SCAN DFPT permittivity and Born charges with their ground state (22 atoms, 50 k-points, further k-points of its own for the field's response): 7 s on 16 vCPUs (AMD EPYC).", "Our DFT code, RPA@r²SCAN dielectric matrix at one q-point with its ground state (22 atoms, 4 k-points, 1,054 empty bands, 150 eV screening cutoff): 21 s on 16 vCPUs (AMD EPYC).", "Our DFT code, DD-RSH-CAM single point (22 atoms, 3×3×3 k-mesh): 28 s on 16 vCPUs (AMD EPYC).", "Our DFT code, DD-RSH-CAM's screened stand-in single point with band energies (22 atoms, 3×3×3 k-mesh, bands at 1 k-point): 36 s on 16 vCPUs (AMD EPYC).", "Our DFT code, r²SCAN single point (22 atoms, 50 k-points): 4 s on 4 vCPUs (AMD EPYC 9R45).", "Our DFT code, HSE06 single point with band energies (22 atoms, 3×3×3 k-mesh, bands at 1 k-point): 49 s on 16 vCPUs (AMD EPYC).", "Our DFT code, r²SCAN single point with band energies (22 atoms, 108 k-points, bands at 4 k-points): 10 s on 4 vCPUs (AMD EPYC).", "Our DFT code, r²SCAN DFPT Γ-point phonons, permittivity and Born charges with their ground state (22 atoms, 50 k-points, further k-points of its own for the field's response): 35 s on 16 vCPUs (AMD EPYC).", "pydefect, finite-size charge corrections, 16 runs: 2 to 4 s each on 4 vCPUs, summing to 38 s.", "Its runs, timed or not, include those on the perfect crystal, and the semilocal search for the defect's structures."]}}